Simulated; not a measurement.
{"formula": "In4Bi", "space_group": "Cmce", "property": "plasma frequency and Fermi velocity", "method": {"name": "r²SCAN+rVV10", "program": "The DFT code and BoltzTraP2 26.3.1", "known_error": "In our tests on 28 metals, its plasma frequencies missed the measured ones by 13% in the median and were mostly too high, most of all in the magnets Fe and FeSn, at 1.7 and 2.6 times the measured."}, "notes": ["BoltzTraP2 interpolated the bands from 2240 irreducible k-points. The sums over the Fermi surface are at 300 K, without spin–orbit coupling. The plasma frequency is Drude's, unscreened. All electrons are taken to have one mean free path λ, which isn't calculated. Correlations that make electrons heavier are left out."], "caution": "The crystal's structure or ground state is in some doubt; see the notes after the results.", "values": {"plasma_frequency_eV": 6.19, "rms_fermi_velocity_1e5_m_per_s": 9.97, "resistivity_times_mean_free_path_1e-16_ohm_m2": 13.5, "lowest_plasma_frequency_eV": 5.74, "highest_plasma_frequency_eV": 6.6, "resistivity_times_mean_free_path_along_best_axis_1e-16_ohm_m2": 12.0, "resistivity_times_mean_free_path_along_worst_axis_1e-16_ohm_m2": 15.6}, "structure": {"cell": {"a": 14.518, "b": 6.354, "c": 6.256}, "sites": [["In", "16g", 0.1514, 0.1756, 0.3281], ["Bi", "4a", 0, 0, 0]], "relaxed_in": "r²SCAN+rVV10", "starting_structure": "a calculated one from the Alexandria database"}, "ground_state": {"method": "r²SCAN+rVV10", "program": "dft", "energy_above_hull_meV_per_atom": 37, "magnetic_order": "none"}, "notes_on_the_results": {"notes": ["The plasma frequency is 6.60 eV along a, 6.20 along c and 5.74 along b, with a root mean square of 6.19. On their own k-mesh, these sums have 0.43 states per eV and atom at the Fermi level.", "The resistivity times λ is 12.0 × 10⁻¹⁶ Ω m² along a, 13.5 along c and 15.6 along b, with a harmonic mean of 13.5.", "The remaining notes are on the crystal's structure and ground state.", "The crystal's relaxation moved far from the starting structure."]}, "run_times": {"this_property": ["r²SCAN+rVV10 single point with band energies, 10 runs (10 atoms, 160 k-points): from 25 s (bands at 150 k-points) to 47 s (bands at 320 k-points) on 16 vCPUs (Intel Xeon), summing to 6.5 min.", "BoltzTraP2, band interpolation and Boltzmann transport, 5 runs (10 atoms): from 12 s (7 bands, 808 irreducible k-points) to 58 s (8 bands, 2,240 irreducible k-points) on 4 vCPUs (AMD EPYC), summing to 1.9 min.", "Together these used 1.9 vCPU-hours."]}}